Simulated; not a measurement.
{"formula": "Zr2Pd2InSb", "space_group": "I-42d", "property": "Seebeck coefficient against doping and temperature", "of": {"carriers": "electrons"}, "method": {"name": "Boltzmann equation at a constant relaxation time, on r²SCAN's bands with spin–orbit coupling", "program": "The DFT code and BoltzTraP2 26.3.1", "known_error": "In our tests on 18 doped crystals with gaps under 1 eV in r²SCAN, it missed 76 measured coefficients by 24 μV/K in the median, and nine in ten by under 100."}, "notes": ["BoltzTraP2 interpolated the bands from 187 k-points that symmetry leaves distinct, and misses further points near the edges by about 2 meV.", "In an intermetallic compound of a transition metal, HSE06 can make the gap far too wide.", "The undoped values hang on the gap, and the coefficient above all on the assumption that electrons and holes have the same relaxation time. At 300 K they hold only for a perfect crystal, since a real one's defects can outnumber so few carriers.", "Each mass is that of one parabolic band with as many electrons and the same conductivity or Seebeck coefficient. Those are of the electrons alone, and count the undoped crystal's own among them.", "The values without an axis are for grains of all orientations side by side.", "While one sign of carrier conducts, the coefficient depends on how the relaxation time changes with energy, and not on its length. The second set of values has scattering in proportion to the density of states, which in doped crystals missed measurements by more, nearly always falling short, and sometimes had the wrong sign.", "The highest power factor is sought among the dopings of 10¹⁷ to 10²¹ per cm³ that give the coefficient the carriers' own sign, and leave the Fermi level within 0.5 eV of the gap.", "Doping only moves the Fermi level in the static crystal's bands, which is crude at 10²¹ per cm³. Phonon drag and polarons are left out, and whether the crystal can be so doped or so heated isn't calculated.", "The remaining notes are on the crystal's structure and ground state.", "In an intermetallic compound, boride, carbide or silicide of a transition metal, the gap in r²SCAN can be too wide as well as too narrow."], "caution": "Some of these results are doubtful; see the notes after them.", "structure": {"cell": {"a": 6.351, "c": 12.755}, "sites": [["Zr", "8c", 0, 0, 0.2455], ["Pd", "8d", 0.2559, 0.25, 0.125], ["In", "4a", 0, 0, 0], ["Sb", "4b", 0, 0, 0.5]], "relaxed_in": "r²SCAN", "starting_structure": "a calculated one from the Open Quantum Materials Database"}, "values": {"net_doping_per_cm3": [1e+18, 1e+19, 1e+20, 1e+21], "seebeck_coefficient_microvolt_per_K": {"300 K": [-564, -367, -178, -44], "600 K": [-360, -439, -254, -88], "900 K": [-171, -261, -293, -124]}, "seebeck_coefficient_with_scattering_by_density_of_states_microvolt_per_K": {"300 K": [-505, -312, -141, -22], "600 K": [-429, -398, -212, -54], "900 K": [-278, -314, -251, -82]}, "seebeck_coefficient_by_axis_microvolt_per_K": {"a": {"300 K": [-561, -364, -178, -49], "600 K": [-325, -440, -258, -94], "900 K": [-130, -234, -297, -129]}, "c": {"300 K": [-570, -372, -179, -33], "600 K": [-428, -437, -247, -76], "900 K": [-260, -317, -285, -112]}}, "conductivity_over_relaxation_time_1e18_per_ohm_m_s": {"300 K": [0.043, 0.43, 4.2, 37], "600 K": [0.087, 0.41, 4.0, 35], "900 K": [0.74, 0.88, 3.8, 34]}, "conductivity_over_relaxation_time_by_axis_1e18_per_ohm_m_s": {"a": {"300 K": [0.041, 0.41, 4.0, 36], "600 K": [0.086, 0.39, 3.8, 35], "900 K": [0.76, 0.89, 3.7, 34]}, "c": {"300 K": [0.047, 0.47, 4.7, 37], "600 K": [0.09, 0.45, 4.4, 35], "900 K": [0.69, 0.87, 4.0, 33]}}, "undoped_seebeck_coefficient_microvolt_per_K": {"300 K": -312, "600 K": -191, "900 K": -158}, "undoped_seebeck_coefficient_with_scattering_by_density_of_states_microvolt_per_K": {"300 K": -493, "600 K": -340, "900 K": -272}, "undoped_seebeck_coefficient_by_axis_microvolt_per_K": {"a": {"300 K": -252, "600 K": -137, "900 K": -116}, "c": {"300 K": -430, "600 K": -304, "900 K": -251}}, "undoped_conductivity_over_relaxation_time_1e18_per_ohm_m_s": {"300 K": 0.00013, "600 K": 0.07, "900 K": 0.73}, "undoped_conductivity_over_relaxation_time_by_axis_1e18_per_ohm_m_s": {"a": {"300 K": 0.00013, "600 K": 0.071, "900 K": 0.76}, "c": {"300 K": 0.00013, "600 K": 0.069, "900 K": 0.68}}, "undoped_carriers_of_each_sign_per_cm3": {"300 K": 1900000000000000.0, "600 K": 1.2e+18, "900 K": 1.3e+19}, "fermi_level_above_the_conduction_band_bottom_eV": {"300 K": [-0.1, -0.04, 0.03, 0.21], "600 K": [-0.23, -0.14, -0.01, 0.2], "900 K": [-0.23, -0.21, -0.07, 0.18]}, "conductivity_mass_in_electron_masses": {"300 K": [0.66, 0.66, 0.67, 0.77], "600 K": [0.7, 0.7, 0.7, 0.8], "900 K": [0.75, 0.75, 0.75, 0.84]}, "seebeck_mass_in_electron_masses": {"300 K": [1.7, 1.7, 1.7, 1.5], "600 K": [1.6, 1.6, 1.6, 1.5], "900 K": [1.6, 1.6, 1.6, 1.6]}, "highest_power_factor_over_relaxation_time_1e10_W_per_m_K2_s": {"300 K": 14, "600 K": 33, "900 K": 53}, "doping_at_that_power_factor_per_cm3": {"300 K": 2e+20, "600 K": 4e+20, "900 K": 6e+20}, "seebeck_coefficient_at_that_power_factor_microvolt_per_K": {"300 K": -144, "600 K": -154, "900 K": -155}, "gap_of_these_bands_eV": 0.53}, "ground_state": {"method": "r²SCAN", "program": "dft", "energy_above_hull_meV_per_atom": 0, "magnetic_order": "none"}, "notes_on_the_results": {"notes": ["The undoped crystal's own electrons and holes change the coefficient by 10 μV/K or more up to 10¹⁸ per cm³ at 600 K and up to 10¹⁹ at 900 K, and the second set's often at heavier doping and lower temperature too. Those values hang on the gap, and on giving electrons and holes the same relaxation time. HSE06 gives these bands a gap of 0.63 eV.", "The bands have a gap of 0.53 eV, against a gap of 0.56 eV without spin–orbit coupling.", "Within 0.3 eV of their bottom, the conduction bands have minima at Γ (one valley) and at the zone-boundary point k = (0, 0, 1) (one valley, shared by 2 bands, 0.01 eV higher). Here k is in the reciprocal axes of the conventional cell. Valleys with a barrier of under 15 meV between them count as one."]}, "run_times": {"this_property": ["r²SCAN+SOC single point with band energies, 3 runs (12 atoms, 75 k-points): from 20 s (bands at 20 k-points) to 81 s (bands at 113 k-points) on 16 vCPUs (AMD EPYC), summing to 2.4 min.", "BoltzTraP2, band interpolation and Boltzmann transport (12 atoms, 24 bands, 187 irreducible k-points): 9 s on 4 vCPUs (Intel Xeon).", "BoltzTraP2, band interpolation and search for valleys (12 atoms, 24 bands, 187 irreducible k-points): 4 s on 4 vCPUs (Intel Xeon).", "Together these used 40 vCPU-minutes."]}}